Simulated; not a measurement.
{"formula": "TlCoCrSe3", "space_group": "P2_1/m", "property": "magnetic ground state among collinear orders", "method": {"name": "r²SCAN", "program": "dft", "known_error": "On insulators without a U in our tests, it told rightly whether a magnet has a net moment or is an antiferromagnet in 124 of 135, missed measured ordered moments by 0.4 μB on average, and gave an order to 9 of 22 that really have none. Its competing phases and elements may have used any of our builds. Put on one zero, their energies agreed within 0.13 meV per atom in nine of ten, but about one magnetic run in fifty ended in another state."}, "notes": ["The moments are spins alone, and a site's is that within a sphere whose radius is about 0.4 of its atom's shortest bond.", "A label such as Se1 counts that element's sites, in the structure's order.", "The values with spin–orbit coupling rest on a further run, with no atom moved and the spins started along c. All the others leave it out.", "r²SCAN's large moments can open a gap in a chalcogenide or pnictide of Fe, Co or Ni that is really a metal, as FeSe is, though a real gap may also be over twice as wide."], "caution": "Some of these results are doubtful; see the notes after them.", "values": {"magnetic_order": "antiferromagnetic", "kind_of_order_is_decided_in_this_method": true, "net_moment_μB_per_formula_unit": 0.0, "site_moments_μB": {"Co": [2.14, -2.14], "Cr": [2.93, -2.93], "Se1": [0.15, -0.15], "Se2": [0.07, -0.07], "Se3": [0.1, -0.1]}, "with_spin_orbit": {"sizes_of_spin_moments_μB": {"Co": 2.14, "Cr": 2.93}}, "without_it_on_the_same_k_points": {"sizes_of_spin_moments_μB": {"Co": 2.14, "Cr": 2.93}}, "list_of_orders": [{"order": "the ground state's order (spins opposed in all of the Co–Co pairs at 2.73 Å, all of the Co–Cr pairs at 3.19 Å, none of the Cr–Cr pairs at 3.71 Å and all of the Co–Cr pairs at 7.12 Å)", "energy_meV_per_magnetic_atom": -116}, {"order": "spins opposed in all of the Co–Co pairs at 2.73 Å, all of the Co–Cr pairs at 3.19 Å, none of the Cr–Cr pairs at 3.71 Å and none of the Co–Cr pairs at 7.12 Å", "energy_meV_per_magnetic_atom": -115}, {"order": "spins opposed in all of the Co–Co pairs at 2.73 Å, all of the Co–Cr pairs at 3.19 Å, all of the Cr–Cr pairs at 3.71 Å and none of the Co–Cr pairs at 7.12 Å", "energy_meV_per_magnetic_atom": -96}, {"order": "Co opposed to Cr (spins opposed in none of the Co–Co pairs at 2.73 Å, all of the Co–Cr pairs at 3.19 Å, none of the Cr–Cr pairs at 3.71 Å and all of the Co–Cr pairs at 7.12 Å)", "energy_meV_per_magnetic_atom": -66}, {"order": "parallel spins", "energy_meV_per_magnetic_atom": 0}]}, "structure": {"cell": {"a": 8.498, "b": 3.814, "c": 10.175, "beta": 119.4}, "sites": [["Tl", "2e", 0.0181, 0.25, 0.2407], ["Co", "2e", 0.5294, 0.25, 0.6056], ["Cr", "2e", 0.4688, 0.25, 0.1418], ["Se", "2e", 0.3317, 0.25, 0.8609], ["Se", "2e", 0.6654, 0.25, 0.4442], ["Se", "2e", 0.7423, 0.25, 0.8659]], "relaxed_in": "r²SCAN", "starting_structure": "a calculated one from the Alexandria database"}, "ground_state": {"method": "r²SCAN", "program": "dft", "energy_above_hull_meV_per_atom": 18}, "notes_on_the_results": {"notes": ["By their coarse meshes of k-points, the list's energies can be several meV off.", "The crystal's relaxation moved far from the starting structure.", "Spins are opposed in all of the Co–Co pairs at 2.73 Å and in all of the Co–Cr pairs at 3.19 Å.", "This is the lowest state found from 40 collinear starts. The list's distances and energies, per Co or Cr atom, are from rougher runs with fewer k-points, on one structure close to the final one. With the two compared states relaxed and with the full k-points, this state lies 112 meV per Co or Cr atom below parallel spins. The list leaves out further states, from −69 up. In the list, the states at −66 and 0 are metals.", "The ground state's band edges weren't searched for again with spin–orbit coupling, so its gap with that may be too wide."]}}